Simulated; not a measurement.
{"formula": "ThCoGe", "space_group": "Cmcm", "property": "electric field gradients and quadrupole couplings", "method": {"name": "r²SCAN", "program": "dft", "known_error": "In our tests on 74 crystals, none a known magnet or with a U, 83 quadrupole couplings lay typically 10% from the measured ones, but small ones can be far off, and in four salts with nearly degenerate d orbitals Fe's Mössbauer splittings were mostly 1.6 to 3 times too large."}, "notes": ["The gradients are for atoms at rest. Vzz is the tensor's principal value of largest size. A coupling is the size of eQVzz/h, for the isotope's tabulated quadrupole moment Q (Stone, IAEA, INDC(NDS)-0833, 2021).", "Spin–orbit coupling is left out, which can move the gradients at and beside Th. In our tests it moved some heavy elements' by next to nothing, and Bi's in Bi₂Se₃ by over half.", "We haven't compared a gradient at Th with measurement, so the known error doesn't cover it.", "The gradients are those of the magnetic state, whose order, uneven filling of the orbitals or slight distortion can give a site a gradient or an asymmetry that the structure's symmetry forbids. Where it makes a site's atoms differ, the largest is given. An NQR line leaves out the hyperfine field of that order, which would split it.", "The remaining notes are on the crystal's structure and ground state.", "r²SCAN puts the magnetic metals Cr, Fe and Co too low in energy beside many of their compounds, so one that has been made can seem unstable, most of all where that element is among its competing phases.", "r²SCAN can give a metal moments that are too large, or that the real one lacks, and can choose the wrong order."], "caution": "Some of these results are doubtful; see the notes after them.", "values": {"sites": {"Th": {"Vzz_1e21_V_per_m2": -17.8, "asymmetry": 0.32, "isotope": "229Th", "quadrupole_coupling_size_MHz": 1337, "highest_NQR_line_MHz": 393}, "Co": {"Vzz_1e21_V_per_m2": 6.91, "asymmetry": 0.14, "Vzz_axis": "along c", "isotope": "59Co", "quadrupole_coupling_size_MHz": 70.2, "highest_NQR_line_MHz": 15.0}, "Ge": {"Vzz_1e21_V_per_m2": 4.3, "asymmetry": 0.3, "isotope": "73Ge", "quadrupole_coupling_size_MHz": 20.4, "highest_NQR_line_MHz": 3.37}}}, "structure": {"cell": {"a": 4.056, "b": 7.346, "c": 8.03}, "sites": [["Th", "4a", 0, 0, 0], ["Co", "4c", 0, 0.3505, 0.25], ["Ge", "4c", 0, 0.6754, 0.25]], "relaxed_in": "r²SCAN", "starting_structure": "a calculated one, made by putting other elements into a structure from the Materials Project or the Crystallography Open Database and relaxing it with the learned potential PET-OMat"}, "ground_state": {"method": "r²SCAN", "program": "dft", "energy_above_hull_meV_per_atom": 39, "magnetic_order": "ferromagnetic"}, "notes_on_the_results": {"notes": ["By Löwdin's projections, Co's d orbitals hold 7.90 electrons, and dxy + dx²−y² − (dxz + dyz)/2 − dz² is −0.05, with z along the axis of Vzz. These counts move charge from anions to cations, so they compare only between sites with like neighbours, and to about 0.03 electron. A positive imbalance makes Vzz more positive, but uneven p orbitals, which aren't counted, often outweigh it.", "At Th and Ge, a coarser mesh of k-points may change the gradient by up to a quarter, or by 0.04 × 10²¹ V/m² where it is small.", "The remaining notes are on the crystal's structure and ground state.", "The crystal lies 39 meV per atom above another structure of this formula, one built by analogy with a form of CeCoGe, in space group P4/nmm."]}, "run_times": {"this_property": ["r²SCAN single point with electric field gradients, 2 runs (6 atoms, spin-polarised): 31 s (1,792 k-points) and 2.3 min (3,600 k-points) on 16 vCPUs.", "r²SCAN single point (6 atoms, 768 k-points, spin-polarised): 86 s on 4 vCPUs (Intel Xeon).", "Together these used 51 vCPU-minutes."]}}